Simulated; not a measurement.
{"formula": "Y2Cu6Ga", "space_group": "P-3m1", "property": "electric field gradients and quadrupole couplings", "method": {"name": "r²SCAN", "program": "dft", "known_error": "In our tests on 74 crystals, 83 quadrupole couplings of various elements lay typically 10% from the measured ones, and within 25% four times in five, though small ones can be far off."}, "notes": ["The gradients are for atoms at rest. Vzz is the tensor's principal value of largest size. A coupling is the size of eQVzz/h, for the isotope's tabulated quadrupole moment Q (Stone, IAEA, INDC(NDS)-0833, 2021)."], "caution": "Some of these results are doubtful; see the notes after them.", "structure": {"cell": {"a": 5.387, "c": 5.653}, "sites": [["Y", "2d", "1/3", "2/3", 0.1572], ["Cu", "6i", 0.1788, 0.8212, 0.6586], ["Ga", "1a", 0, 0, 0]], "relaxed_in": "r²SCAN", "starting_structure": "a calculated one from the Alexandria database"}, "values": {"sites": {"Y": {"Vzz_1e21_V_per_m2": -1.36, "asymmetry": 0.0}, "Cu": {"Vzz_1e21_V_per_m2": 1.98, "asymmetry": 0.38, "Vzz_axis": "at right angles to c", "isotope": "63Cu", "quadrupole_coupling_size_MHz": 10.5, "highest_NQR_line_MHz": 5.4}, "Ga": {"Vzz_1e21_V_per_m2": 2.21, "asymmetry": 0.0, "isotope": "69Ga", "quadrupole_coupling_size_MHz": 9.15, "highest_NQR_line_MHz": 4.57}}}, "ground_state": {"method": "r²SCAN", "program": "dft", "energy_above_hull_meV_per_atom": 70, "magnetic_order": "none"}, "notes_on_the_results": {"notes": ["By Löwdin's projections, Cu's d orbitals hold 9.74 electrons, and dxy + dx²−y² − (dxz + dyz)/2 − dz² is +0.01, with z along the axis of Vzz. These counts move charge from anions to cations, so they compare only between sites with like neighbours, and to about 0.03 electron. A positive imbalance makes Vzz more positive, but uneven p orbitals, which aren't counted, often outweigh it.", "At Y and Ga, a coarser mesh of k-points may change the gradient by up to a quarter, or by 0.04 × 10²¹ V/m² where it is small."]}, "run_times": {"this_property": ["r²SCAN single point with electric field gradients, 2 runs (9 atoms): 10 s (1,617 k-points) and 14 s (15×15×15 k-mesh) on 16 vCPUs (AMD EPYC).", "r²SCAN single point (9 atoms, 9×9×9 k-mesh): 30 s on 4 vCPUs (AMD EPYC).", "Together these used 8.4 vCPU-minutes."]}}